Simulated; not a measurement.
{"fragment": "SiHI3", "formula": "SiHI3", "face": "Mo₃Si(110)", "about": "Part of a network of reactions for the thermal atomic layer deposition of Mo3Si on itself. The slab was cut from the crystal at rev-vdW-DF2's lattice (a = 4.891 Å), and is 6.7 Å thick, with its lowest 44% of atoms held and Si outermost. In rev-vdW-DF2 it had the lowest surface energy of 15 endings of 5 low-index faces that aren't polar, each in its smallest cell, at chemical potentials midway between those of the film's equilibria with its two neighbouring solids. In rev-vdW-DF2's tests of this slab with Cl, CO and an adatom, a finer k-mesh than the energies' moved an energy of adsorption by up to 0.008 eV (0.5%), a wider cell (where the site was the same) by 0.005 eV (0.3%), and more held layers by 0.05 eV (3.1%), where the percentages are of those energies' mean size.", "method": "Plane-wave PAW DFT. rev-vdW-DF2 made the structures and vibrations, from starts that learned potentials proposed, and r²SCAN+rVV10, optB88-vdW and RPBE are single points on those structures. optB88-vdW is close kin to rev-vdW-DF2, so their agreement shows little, and RPBE has no dispersion, so it binds large fragments too weakly. A star marks what is adsorbed. Each fragment is alone in its cell on a clean face, where a film that grows is crowded and rough. Energies are electronic, with no zero-point energy unless they say so. The slab is Mo48Si24, with its lowest 32 atoms held, in a cell of 1.35 nm² by 22.5 Å, with a dipole correction. Its k-mesh is 2×2 shifted for structures and 3×3 shifted for energies, which are extrapolated from a Gaussian smearing of 0.2 eV. Each energy had a search for lower electronic states. rev-vdW-DF2's also tested for a magnet, and the other methods have spin only where it found one. Free molecules and solids were relaxed in rev-vdW-DF2 too, in cells and meshes of their own, and each method has one cutoff for them and the slab. Atoms count as bonded within 1.22 times the sum of their covalent radii plus 0.1 Å, and hollows of different stacking aren't told apart. Wavenumbers are with the slab held still, so by the reduced mass the stretch of a bond to one of its atoms is too low, by up to about half where that atom is much the lighter.", "search": "The learned potential PET-MAD relaxed 112 starts, which were made by bringing the free molecule down onto the face, and as that could put its centre on the slab, 48 more that were docked. It then tried 64 changes to the lowest. Another learned potential relaxed 144 more starts. DFT relaxed 2 of the proposed structures.", "known_errors": ["Against 9 binding energies of H, O and small molecules on Ru, Rh and Ir, derived from measurements, the mean absolute error was 0.33 eV (29% of the mean size) in rev-vdW-DF2, 0.49 (43%) in r²SCAN+rVV10, 0.33 (29%) in optB88-vdW and 0.29 (25%) in RPBE. In rev-vdW-DF2, all of them were too strong. RPBE's error is mostly that of NH₃ and two alkanes, which it binds too weakly or not at all. In rev-vdW-DF2, 7 differences between them of over 0.2 eV (0.61 on average) were 25% off, and 100% had the right sign. So rev-vdW-DF2 missed our pass mark (0.2 eV and 25%, with differences under 50% off and 85% right in sign). Trends between faces are barely tested. No measured case had a halogen, a precursor or a large ligand, or was on Mo or a compound.", "A random 75 early fragments were searched again, about three times as hard and from another seed. In rev-vdW-DF2 that found a state over 0.1 eV lower (3% of a mean formation energy) in 6 of them, by at most 0.8 eV. The larger ones among them had had about 50 to 65 starts on PET-MAD, where later ones have 112."], "first_starts_that_became_something_else_on_PET-MAD": {"SiI3* + H*": 19, "SiHI2* + I*": 2, "SiI2* + H* + I*": 1}, "adsorption_energy_eV": {"reaction": "SiHI3(g) → SiHI3*", "rev-vdW-DF2": -2.3, "r²SCAN+rVV10": -2.22, "optB88-vdW": -2.3, "RPBE": -0.71, "range": "1.59 eV, 84% of their mean size (0.08 eV without RPBE)", "signs": "agree"}, "formation_energy_eV": {"reaction": "3 HI(g) + SiH4(g) → SiHI3* + 3 H2(g)", "rev-vdW-DF2": -4.31, "r²SCAN+rVV10": -4.32, "optB88-vdW": -4.37, "RPBE": -2.52, "range": "1.85 eV, 48% of their mean size (0.06 eV without RPBE)", "signs": "agree"}, "desorption": {"about": "Whole, by detailed balance with an ideal gas, assuming that every collision sticks with no barrier, on 15 sites a nm². It may react sooner. The adsorbate's atoms vibrate harmonically on a rigid slab, with imaginary modes and those under 50 cm⁻¹ raised to that, which understates the entropy of what is loosely bound.", "°C": [200, 300, 400], "rev-vdW-DF2_zero_point_change_on_adsorbing_eV": -0.01, "free_energy_of_adsorption_at_10_Pa_eV": {"rev-vdW-DF2": [-0.95, -0.68, -0.42], "r²SCAN+rVV10": [-0.87, -0.6, -0.34], "optB88-vdW": [-0.95, -0.69, -0.42], "RPBE": [0.64, 0.91, 1.17]}, "log10_rate_constant_per_s": {"rev-vdW-DF2": [-6.5, -2.4, 0.4], "r²SCAN+rVV10": [-5.7, -1.8, 1.0], "optB88-vdW": [-6.6, -2.5, 0.4], "RPBE": [10.4, 11.5, 12.3], "range": [17.0, 14.0, 11.9], "range_without_RPBE": [0.9, 0.7, 0.6]}}, "in_rev-vdW-DF2": {"bonded": "I to 1 Mo (×3); Si to 1 Si", "bonds_to_the_slab_Å": {"I1–Mo(s)": [2.91], "Si2–Si(s)": [2.42], "I4–Mo(s)": [3.04], "I5–Mo(s)": [2.9]}, "own_bonds_Å": {"I1–Si2": 2.77, "Si2–H3": 1.5, "Si2–I4": 2.61, "Si2–I5": 2.77}, "bader_charge_e": -0.59, "bader_charges_e": {"I1": -0.37, "Si2": 1.14, "H3": -0.61, "I4": -0.37, "I5": -0.37}, "work_function_eV": {"clean": 4.7, "with_it": 4.77}, "d_band_centre_of_the_bonded_atoms_when_clean_eV": -0.28, "largest_move_of_a_slab_atom_Å": 0.12, "wavenumbers_cm-1": "34 34 45 57 63 81 92 98 100 176 233 285 596 698 2076", "poses_and_their_eV_above_it_on_the_structures_mesh": [["I to 1 Mo (×3); Si to 1 Si", 0.0], ["I to 1 Mo (×3); Si to 1 Si", 0.03]], "structure_Å": "I1 0.00 0.00 2.32; Si2 -1.69 2.19 2.39; H3 -1.78 2.06 3.88; I4 -0.18 4.32 2.43; I5 -4.32 3.05 2.32; Mo(s) -0.50 -0.40 -0.51; Si(s) -2.12 1.58 0.09; Mo(s) 0.29 4.98 -0.50; Mo(s) -4.52 2.45 -0.51"}, "run_times": ["a search for a fragment's poses with the learned potential PET-MAD (77 atoms): 628 s on 16 vCPUs (AMD EPYC).", "relaxations with a learned potential, and not DFT (77 atoms): 24 s on one shared H100.", "rev-vdW-DF2 relaxation of a slab, 3 runs (72 to 77 atoms): 31 to 107 s each on 16 vCPUs (AMD EPYC).", "rev-vdW-DF2 single point on a slab, with a search for lower electronic states, 3 runs (72 to 77 atoms): 19 to 433 s each on 16 vCPUs (AMD EPYC).", "r²SCAN+rVV10 single point on a slab, with a search for lower electronic states, 2 runs (72 to 77 atoms): 95 to 185 s each on 16 vCPUs (AMD EPYC).", "optB88-vdW single point on a slab, with a search for lower electronic states, 2 runs (72 to 77 atoms): 30 to 83 s each on 16 vCPUs (AMD EPYC).", "RPBE single point on a slab, with a search for lower electronic states, 2 runs (72 to 77 atoms): 39 to 61 s each on 16 vCPUs (AMD EPYC).", "rev-vdW-DF2 force constants of an adsorbate by finite differences in the DFT code (77 atoms): 1,154 s on 16 vCPUs (Intel Xeon)."]}